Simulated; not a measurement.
{"fragment": "C2H5", "formula": "C2H5", "covered_by": "(MeCp)*, 3 in the cell, or 1.9 a nm²", "abbreviations": {"MeCp": "methylcyclopentadienyl, C6H7"}, "face": "Ru(0001)", "about": "Part of a network of reactions for the thermal atomic layer deposition of Ru on itself. The slab was cut from the crystal at rev-vdW-DF2's lattice (a = 2.711, c = 4.276 Å), and is 6.4 Å thick, with its lowest 50% of atoms held. In rev-vdW-DF2's tests of this slab with Cl, CO and an adatom, a finer k-mesh than the energies' moved an energy of adsorption by up to 0.01 eV (0.5%), a wider cell (where the site was the same) by 0.01 eV (0.6%), and more held layers by 0.07 eV (3.3%), where the percentages are of those energies' mean size.", "method": "Plane-wave PAW DFT in our DFT code. rev-vdW-DF2 made the structures and vibrations, from starts that learned potentials proposed, and r²SCAN+rVV10, optB88-vdW and RPBE are single points on those structures. optB88-vdW is close kin to rev-vdW-DF2, so their agreement shows little. RPBE has no dispersion, so it binds large fragments too weakly, to the slab and to each other. A star marks what is adsorbed. Energies are electronic, with no zero-point energy unless they say so. PET-MAD ran with D3 dispersion. The slab is Ru100, with its lowest 50 atoms held, in a cell of 1.59 nm² by 22.5 Å, with a dipole correction. Its k-mesh is 2×2 shifted for structures and 3×3 shifted for energies, which are extrapolated from a Gaussian smearing of 0.2 eV. Each energy had a search for lower electronic states. rev-vdW-DF2's also tested for a magnet, and the other methods have spin only where it found one. In a bond or a structure the slab's atoms are marked (s) and the layer's (l), and z is from the slab's highest atom under the layer alone. Atoms count as bonded within 1.22 times the sum of their covalent radii plus 0.1 Å, and hollows of different stacking aren't told apart. Wavenumbers are with the slab held still, so by the reduced mass the stretch of a bond to one of its atoms is too low, by up to about half where that atom is much the lighter. The layer is held still too, so the stretch of a heavy atom's bond to one of its light atoms can be several times too low. The layer's copies are spectators, and whatever the equation names is added to them. Every structure has that same count, which stay whole on the slab but are arranged anew, and its energy is taken against the layer alone, as its own search arranged it, which needn't be the lowest way. What is added can squeeze the spectators into the rest of a small cell, which can cost more than on a wide face at this coverage. Only a metal atom that is added, bare or in a complex, may bond to spectators, and not if one of its ligands is their like. Any other bond to one counts as another species, and so as another step. Whether such a layer would form, or last at a process's temperature, isn't tested here.", "the_layer_alone_in_rev-vdW-DF2": {"copies_by_their_bonds": {"C to 1 Ru (×5)": 2, "C to 1 Ru (×4); C to 2 Ru": 1}}, "known_errors": ["Against 9 binding energies of H, O and small molecules on Ru, Rh and Ir, derived from measurements, the mean absolute error was 0.33 eV (29% of the mean size) in rev-vdW-DF2, 0.49 (43%) in r²SCAN+rVV10, 0.33 (29%) in optB88-vdW and 0.29 (25%) in RPBE. In rev-vdW-DF2, all of them were too strong. RPBE's error is mostly that of NH₃ and two alkanes, which it binds too weakly or not at all. In rev-vdW-DF2, 7 differences between them of over 0.2 eV (0.61 on average) were 25% off, and 100% had the right sign. So rev-vdW-DF2 missed our pass mark (0.2 eV and 25%, with differences under 50% off and 85% right in sign). Trends between faces are barely tested. No measured case had a halogen, a precursor or a large ligand, or was on Mo or a compound.", "That check is of clean faces. Among spectators only two values were checked, water's binding among O on Ru and CO's barrier to burning among O on Rh (with 0.44 of a layer, against the measured 0.5), and the mean absolute error was 0.18 eV (20% of the mean size) in rev-vdW-DF2, 0.33 (37%) in r²SCAN+rVV10, 0.18 (21%) in optB88-vdW and 0.27 (30%) in RPBE. These are too few for a pass.", "A lower arrangement may exist. A fragment that is no step's reactant has seldom had such a start.", "Of 161 random states and tops on covered faces, a search twice as long from another seed found one lower by over 0.1 eV for 29 (18%), by 1.12 eV at most, and only a higher one for 25. It found one for 1 of the 2 that had none.", "In 14 random cases with no spin in the narrower cells, VASP's r²SCAN+rVV10 gave the saddles' heights over their two ends within 0.008 eV of this program's on average (1.0% of their mean size), and 0.04 eV at worst."], "search": "The learned potential PET-MAD relaxed 73 starts, and then 32 changes to the lowest. Some were set aside, as a spectator broke up (10 starts); it bonded to a spectator (9 starts); it broke up (3 starts). Another learned potential relaxed the lowest again. DFT relaxed 4 of the proposed structures.", "reaction": "2 CH4(g) → C2H5* + 1.5 H2(g)", "its_energy_eV": {"covered": {"rev-vdW-DF2": 0.93, "r²SCAN+rVV10": 0.92, "optB88-vdW": 0.98, "RPBE": 1.9, "range": "0.98 eV, 83% of their mean size (0.06 eV without RPBE)", "signs": "agree"}, "clean": {"rev-vdW-DF2": 0.74, "r²SCAN+rVV10": 0.72, "optB88-vdW": 0.82, "RPBE": 1.64}}, "rise_from_the_clean_face_eV": {"rev-vdW-DF2": 0.18, "r²SCAN+rVV10": 0.2, "optB88-vdW": 0.16, "RPBE": 0.26, "range": "0.10 eV, 50% of their mean size (0.04 eV without RPBE)", "signs": "agree"}, "in_rev-vdW-DF2": {"bonded": "C to 3 Ru; H to 1 Ru (×2)", "bonded_on_the_clean_face": "C to 3 Ru; H to 1 Ru (×2)", "bonds_to_the_slab_Å": {"C1–Ru(s)": [2.18, 2.36, 2.38], "H2–Ru(s)": [1.95], "H3–Ru(s)": [1.93]}, "own_bonds_Å": {"C1–H2": 1.17, "C1–H3": 1.17, "C1–C4": 1.54, "C4–H5": 1.1, "C4–H6": 1.1, "C4–H7": 1.11}, "bader_charge_e": -0.33, "bader_charges_e": {"C1": -0.3, "H2": -0.04, "H3": -0.04, "C4": 0.04, "H5": 0.01, "H6": 0.01, "H7": -0.01}, "work_function_eV": {"the_layer_alone": 3.84, "with_it": 3.69}, "wavenumbers_cm-1": "94 124 189 196 303 324 582 945 968 973 1141 1337 1341 1369 1423 1428 2233 2270 2894 2983 3017", "to_the_nearest_spectators_Å": ["H5–H(l) 2.41", "H3–H(l) 3.05", "H2–H(l) 3.07"], "structure_Å": "C1 0.00 0.00 1.62; H2 -1.07 -0.43 1.77; H3 -0.19 1.14 1.77; C4 0.74 -0.40 2.91; H5 0.89 -1.49 2.95; H6 1.73 0.08 2.94; H7 0.17 -0.09 3.81; Ru(s) -1.46 -0.72 -0.11; Ru(s) 1.21 -0.70 -0.05; Ru(s) -0.12 1.62 -0.10; H(l) 0.30 -3.80 2.61; H(l) -2.17 3.35 2.52; H(l) -3.57 1.28 2.27"}, "notes": ["Some of the clean face's values are from a cell of another width."], "run_times": ["a search for a fragment's layers with the learned potential PET-MAD (217 atoms): 6,153 s on 16 vCPUs (AMD EPYC).", "anneals by molecular dynamics, and relaxations with a learned potential, and not DFT (139 atoms): 61 s on one shared H100.", "relaxations with a learned potential, and not DFT, 2 runs (139 to 146 atoms): 1 to 2 s each on one shared H100.", "rev-vdW-DF2 relaxation of a slab in our DFT code, 8 runs (139 to 146 atoms): 237 to 1,444 s each on 16 vCPUs (AMD EPYC, Intel Xeon).", "rev-vdW-DF2 single point on a slab in our DFT code, with a search for lower electronic states, 4 runs (139 to 146 atoms): 71 to 1,980 s each on 16 vCPUs (AMD EPYC, Intel Xeon).", "a search for a fragment's poses with the learned potential PET-MAD (107 atoms): 191 s on 16 vCPUs (AMD EPYC).", "a search for a fragment's poses among spectators with the learned potential PET-MAD (146 atoms): 742 s on 16 vCPUs (Intel Xeon).", "r²SCAN+rVV10 single point on a slab in our DFT code, with a search for lower electronic states, 2 runs (139 to 146 atoms): 305 to 377 s each on 16 vCPUs (AMD EPYC).", "optB88-vdW single point on a slab in our DFT code, with a search for lower electronic states, 2 runs (139 to 146 atoms): 137 to 304 s each on 16 vCPUs (Intel Xeon).", "RPBE single point on a slab in our DFT code, with a search for lower electronic states, 2 runs (139 to 146 atoms): 64 to 132 s each on 16 vCPUs (AMD EPYC, Intel Xeon).", "rev-vdW-DF2 force constants of an adsorbate by finite differences in our DFT code, 2 runs (146 atoms): 625 to 753 s each on 16 vCPUs (AMD EPYC)."]}